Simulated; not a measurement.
{"case": "B in place of Ga at the interface of InAs on GaSb(001)", "method": "The results below are calculated by density functional theory, and not measured. Each follows the name of its functional. The learned potential PET-MAD relaxed 54 starting structures. From its lowest, r²SCAN in our DFT code (PAW, 500 eV, Gaussian smearing of 0.1 eV) relaxed 4 to 0.02 eV/Å on a shifted 3×3 k-mesh, and gave the listed sites' values on 5×5. The cell keeps the clean superlattice's size. HSE06, also in our DFT code, ran on the whole cell at r²SCAN's structures. Its value is its difference from r²SCAN on 2×2, added to r²SCAN's. Taking that on 2×2 with another shift instead moves the energies and shifts that are given by up to 0.01 eV. Band edges are the bulk crystal's in the same functional, placed in the cell by the potential at its atoms. For the lower density, only each region's lowest site, and any undistorted rival of a distorted one, were relaxed again by r²SCAN in a wider cell, with spin where they had it and values on 3×3. The meshes leave a change of under about 0.03 eV between the densities unresolved. A site has spin only where a moment is given. Nothing has spin–orbit coupling.", "check_against_measurements": "Eight partition energies, of B, P and As between Si or Ge and SiGe and of Be and Zn at junctions on GaAs and InP, were compared with values worked out from measured concentrations, after scaling to the measured alloy where that differed. r²SCAN had the preferred side right in all eight and missed them by 0.05 eV (root mean square), and HSE06 by 0.07 eV, against 0.12 eV for guessing no preference. Arsenic was tested only against Ge, and the values on Si are means over two ordered alloys, of which that with 25% Ge gave P no preference. No measurement tested the segregation energies to the interface itself, the shifts, the offsets, any interstitial, any other dopant or host, or any other sort of junction.", "numerical_checks": "In 13 cases at such junctions, r²SCAN single points in VASP came within 0.02 eV of our DFT code's for one segregation energy each and any shift, and a finer k-mesh moved those by up to 0.02 eV. A longer search found no lower site for that energy. In eight more, with Li, Na, Cu, Br, Tl, Pb, Sc and Cd, r²SCAN in VASP came within 0.03 eV.", "limits": "This is one ordered interface at 0 K, with one dopant atom in each cell. It has no steps, dislocations, vacancies, clusters or second phases, which can dominate a real sample, and nothing tests whether so much of the dopant would dissolve.", "interface": "Calculated figures here are r²SCAN's, unless another method is named. The cell is a coherent (001) superlattice of 32 Å of GaSb and 29 Å of InAs, in the zinc-blende structure, at r²SCAN's lattice constant of GaSb (a = 6.132 Å). The InAs is stretched by 0.4% in the plane. Both interfaces have In–Sb bonds. In r²SCAN the clean cell has no gap on a k-mesh through Γ, so a small shift of the bands can move charge between the layers. The atoms and the period were relaxed in r²SCAN from the ideal lattice's sites. No intermixed or stepped interface was tried, and there are no dislocations.", "definitions": "The segregation energy is that of the cell with B on the lowest site found at the interface, less that with it on the lowest found in one side's interior, both in place of Ga. It is negative where the dopant prefers the interface, which reaches from about 5.7 Å under the boundary to 3.2 Å over it. The boundary is the height at which GaSb, below, meets InAs. The energies in sites count from that lowest site at the interface. Every cell is neutral and has one dopant, so in an interior too the dopants form a sheet. Its carriers can pass to the other side, 1 to 2 nm away, so that reference isn't a bulk crystal's at a set Fermi level. The shift is the rise that the dopant gives to the bands of InAs against those of GaSb, from the electrostatic potential at each side's deep atoms, followed along its slope to the boundary. Only one of the cell's two interfaces is doped. An offset is the edge of InAs less that of GaSb. It wasn't tried in place of Sb, In or As or as an interstitial, where it may lie lower.", "dopant_density_in_1e14_per_cm2": 1.33, "segregation_energy_eV": {"from the interior of GaSb": {"r2SCAN": 0.0, "HSE06": 0.0}}, "band_offset_shift_eV": {"r2SCAN": 0.0, "HSE06": 0.0}, "lowest_site_at_the_interface": {"relaxed_in": "r2SCAN", "place": "the fourth atomic layer of GaSb", "sort": "in place of Ga", "height_over_the_boundary_A": -5.5, "neighbours": "4 Sb at 2.38 Å", "replaces_atom": 69}, "band_offsets_eV": {"r2SCAN": {"clean": {"valence": -0.4, "conduction": -0.78}, "doped": {"valence": -0.4, "conduction": -0.78}}, "HSE06": {"clean": {"valence": -0.42, "conduction": -0.88}, "doped": {"valence": -0.42, "conduction": -0.88}}}, "at_a_lower_density_in_r2SCAN": {"dopant_density_in_1e14_per_cm2": 0.66, "segregation_energy_eV": {"from the interior of GaSb": 0.0}, "band_offset_shift_eV": 0.0, "neighbours_at_the_interface": "4 Sb at 2.37 Å"}, "sites": [{"relaxed_in": "r2SCAN", "place": "the interior of GaSb", "sort": "in place of Ga", "height_over_the_boundary_A": -17.7, "neighbours": "4 Sb at 2.38 to 2.39 Å", "replaces_atom": 37, "counts_as_the_interface": false, "energy_eV": {"r2SCAN": 0.0, "HSE06": 0.0}}, {"relaxed_in": "r2SCAN", "place": "the eighth atomic layer of GaSb", "sort": "in place of Ga", "height_over_the_boundary_A": -11.6, "neighbours": "4 Sb at 2.38 Å", "replaces_atom": 53, "counts_as_the_interface": false, "energy_eV": {"r2SCAN": 0.0}}, {"relaxed_in": "r2SCAN", "place": "the fourth atomic layer of GaSb", "sort": "in place of Ga", "height_over_the_boundary_A": -5.5, "neighbours": "4 Sb at 2.38 Å", "replaces_atom": 69, "counts_as_the_interface": true, "energy_eV": {"r2SCAN": 0.0, "HSE06": 0.0}, "band_offset_shift_eV": {"r2SCAN": 0.0, "HSE06": 0.0}}, {"relaxed_in": "r2SCAN", "place": "the second atomic layer of GaSb", "sort": "in place of Ga", "height_over_the_boundary_A": -2.4, "neighbours": "4 Sb at 2.37 to 2.38 Å", "replaces_atom": 77, "counts_as_the_interface": true, "energy_eV": {"r2SCAN": 0.02, "HSE06": 0.01}, "band_offset_shift_eV": {"r2SCAN": 0.0, "HSE06": 0.0}}], "change_in_an_electrons_potential_energy": {"about": "In r²SCAN, with the dopant on that lowest site: the median over the other atoms in slices of 4 Å, against the deep atoms of GaSb.", "height_over_the_boundary_A": [-30, -26, -22, -18, -14, -10, -6, -2, 2, 6, 10, 14, 18, 22, 26, 28], "eV": [0.0, 0.0, 0.0, 0.0, 0.0, 0.01, -0.02, 0.01, 0.0, 0.0, 0.0, 0.0, 0.0, 0.0, 0.0, 0.0]}, "structures": {"about": "Cartesian positions in Å, both relaxed in r²SCAN. The doped one has the lowest site at the interface, and began from PET-MAD's relaxed structure. Atoms count from 1.", "cell": [[8.672, 0.0, 0.0], [0.0, 8.672, 0.0], [0.0, 0.0, 61.5355]], "boundary_z": 32.34, "clean": ["Sb -0.001 2.169 0.822", "Sb -0.002 6.504 0.822", "Sb 4.335 2.169 0.822", "Sb 4.335 6.505 0.823", "Ga -0.002 0.000 2.342", "Ga -0.001 4.337 2.342", "Ga 4.335 0.001 2.343", "Ga 4.334 4.337 2.342", "Sb 2.166 0.001 3.878", "Sb 2.167 4.337 3.879", "Sb 6.503 0.001 3.879", "Sb 6.503 4.337 3.878", "Ga 2.166 2.169 5.411", "Ga 2.167 6.505 5.411", "Ga 6.503 2.169 5.411", "Ga 6.502 6.505 5.411", "Sb -0.001 2.169 6.945", "Sb -0.001 6.505 6.944", "Sb 4.335 2.169 6.944", "Sb 4.335 6.505 6.945", "Ga -0.001 0.001 8.478", "Ga -0.001 4.337 8.478", "Ga 4.335 0.001 8.478", "Ga 4.335 4.337 8.478", "Sb 2.167 0.001 10.011", "Sb 2.167 4.337 10.012", "Sb 6.503 0.001 10.012", "Sb 6.503 4.337 10.011", "Ga 2.167 2.169 11.545", "Ga 2.167 6.505 11.545", "Ga 6.503 2.169 11.545", "Ga 6.503 6.505 11.545", "Sb -0.001 2.169 13.078", "Sb -0.001 6.505 13.078", "Sb 4.335 2.169 13.078", "Sb 4.335 6.505 13.078", "Ga -0.001 0.001 14.612", "Ga -0.001 4.337 14.612", "Ga 4.335 0.001 14.612", "Ga 4.335 4.337 14.612", "Sb 2.167 0.001 16.145", "Sb 2.167 4.337 16.145", "Sb 6.503 0.001 16.145", "Sb 6.503 4.336 16.145", "Ga 2.167 2.169 17.678", "Ga 2.167 6.505 17.678", "Ga 6.503 2.168 17.679", "Ga 6.503 6.504 17.678", "Sb 0.000 2.168 19.212", "Sb -0.001 6.504 19.212", "Sb 4.335 2.168 19.212", "Sb 4.335 6.504 19.212", "Ga 0.000 0.000 20.745", "Ga 0.000 4.336 20.745", "Ga 4.336 0.000 20.745", "Ga 4.336 4.336 20.745", "Sb 2.168 0.000 22.279", "Sb 2.168 4.336 22.279", "Sb 6.504 0.000 22.279", "Sb 6.504 4.336 22.279", "Ga 2.168 2.168 23.812", "Ga 2.168 6.504 23.812", "Ga 6.504 2.168 23.812", "Ga 6.504 6.504 23.812", "Sb 0.000 2.168 25.345", "Sb 0.000 6.504 25.345", "Sb 4.336 2.168 25.345", "Sb 4.336 6.504 25.345", "Ga 0.000 0.000 26.879", "Ga 0.000 4.336 26.879", "Ga 4.336 0.000 26.879", "Ga 4.336 4.336 26.879", "Sb 2.168 0.000 28.411", "Sb 2.168 4.336 28.412", "Sb 6.504 0.000 28.412", "Sb 6.504 4.336 28.412", "Ga 2.168 2.168 29.947", "Ga 2.168 6.504 29.948", "Ga 6.504 2.168 29.948", "Ga 6.504 6.504 29.948", "Sb 0.000 2.168 31.468", "Sb 0.000 6.504 31.467", "Sb 4.336 2.168 31.467", "Sb 4.336 6.504 31.468", "In 0.000 0.000 33.227", "In 0.000 4.336 33.226", "In 4.336 0.000 33.226", "In 4.335 4.336 33.227", "As 2.168 0.000 34.748", "As 2.167 4.336 34.749", "As 6.504 0.000 34.748", "As 6.504 4.336 34.748", "In 2.168 2.168 36.273", "In 2.168 6.504 36.273", "In 6.504 2.168 36.272", "In 6.503 6.504 36.273", "As -0.001 2.168 37.792", "As 0.000 6.504 37.792", "As 4.336 2.167 37.792", "As 4.336 6.504 37.792", "In 0.000 0.000 39.313", "In -0.001 4.336 39.313", "In 4.336 0.000 39.313", "In 4.336 4.335 39.313", "As 2.168 0.000 40.833", "As 2.168 4.335 40.833", "As 6.504 0.000 40.833", "As 6.503 4.336 40.833", "In 2.168 2.168 42.353", "In 2.168 6.503 42.353", "In 6.504 2.168 42.353", "In 6.504 6.504 42.353", "As 0.000 2.167 43.873", "As 0.000 6.503 43.873", "As 4.336 2.168 43.873", "As 4.336 6.504 43.873", "In 0.000 -0.001 45.393", "In 0.000 4.335 45.392", "In 4.336 0.000 45.393", "In 4.336 4.336 45.393", "As 2.168 0.000 46.912", "As 2.168 4.336 46.913", "As 6.504 0.000 46.913", "As 6.504 4.335 46.912", "In 2.168 2.168 48.432", "In 2.168 6.504 48.433", "In 6.504 2.168 48.433", "In 6.504 6.503 48.432", "As 0.000 2.167 49.952", "As -0.001 6.504 49.952", "As 4.336 2.168 49.952", "As 4.336 6.504 49.953", "In 0.000 -0.001 51.473", "In 0.000 4.336 51.472", "In 4.336 0.000 51.472", "In 4.335 4.336 51.473", "As 2.168 0.000 52.992", "As 2.167 4.336 52.993", "As 6.503 0.000 52.992", "As 6.504 4.336 52.992", "In 2.167 2.167 54.512", "In 2.168 6.504 54.512", "In 6.504 2.168 54.512", "In 6.503 6.504 54.512", "As -0.001 2.168 56.033", "As -0.001 6.504 56.033", "As 4.335 2.168 56.033", "As 4.335 6.504 56.033", "In -0.001 -0.001 57.552", "In -0.001 4.336 57.552", "In 4.335 0.000 57.552", "In 4.334 4.336 57.552", "As 2.167 0.000 59.077", "As 2.167 4.336 59.078", "As 6.503 0.000 59.077", "As 6.503 4.336 59.076", "In 2.167 2.168 60.599", "In 2.167 6.504 60.599", "In 6.503 2.168 60.599", "In 6.502 6.503 60.598"], "doped": ["Sb 0.002 2.172 0.840", "Sb 0.002 6.509 0.840", "Sb 4.338 2.172 0.839", "Sb 4.338 6.509 0.839", "Ga 0.000 0.005 2.366", "Ga 0.000 4.340 2.365", "Ga 4.336 0.005 2.365", "Ga 4.336 4.341 2.364", "Sb 2.169 0.005 3.907", "Sb 2.169 4.341 3.905", "Sb 6.504 0.005 3.907", "Sb 6.504 4.341 3.905", "Ga 2.168 2.174 5.444", "Ga 2.168 6.509 5.444", "Ga 6.503 2.174 5.444", "Ga 6.503 6.508 5.444", "Sb -0.001 2.174 6.982", "Sb -0.001 6.508 6.982", "Sb 4.335 2.175 6.984", "Sb 4.335 6.508 6.984", "Ga -0.002 0.005 8.518", "Ga -0.002 4.341 8.521", "Ga 4.334 0.005 8.520", "Ga 4.334 4.341 8.525", "Sb 2.165 0.005 10.057", "Sb 2.164 4.341 10.062", "Sb 6.503 0.005 10.057", "Sb 6.504 4.341 10.062", "Ga 2.163 2.171 11.598", "Ga 2.163 6.512 11.598", "Ga 6.504 2.171 11.598", "Ga 6.504 6.512 11.598", "Sb -0.003 2.167 13.141", "Sb -0.003 6.515 13.141", "Sb 4.333 2.170 13.132", "Sb 4.333 6.512 13.132", "Ga -0.003 0.005 14.693", "Ga -0.003 4.341 14.670", "Ga 4.333 0.005 14.674", "Ga 4.333 4.341 14.663", "Sb 2.174 0.004 16.225", "Sb 2.168 4.340 16.201", "Sb 6.491 0.004 16.225", "Sb 6.497 4.340 16.201", "Ga 2.173 2.184 17.752", "Ga 2.173 6.496 17.752", "Ga 6.490 2.184 17.752", "Ga 6.490 6.496 17.752", "Sb -0.004 2.179 19.271", "Sb -0.004 6.498 19.271", "Sb 4.332 2.200 19.309", "Sb 4.332 6.477 19.309", "Ga -0.005 0.003 20.787", "Ga -0.006 4.339 20.816", "Ga 4.331 0.002 20.792", "Ga 4.332 4.338 20.917", "Sb 2.161 0.003 22.314", "Sb 2.109 4.338 22.418", "Sb 6.501 0.002 22.316", "Sb 6.553 4.338 22.420", "Ga 2.115 2.121 23.904", "Ga 2.116 6.556 23.903", "Ga 6.545 2.120 23.905", "Ga 6.545 6.556 23.906", "Sb -0.006 1.964 25.527", "Sb -0.006 6.708 25.527", "Sb 4.330 2.165 25.357", "Sb 4.330 6.506 25.358", "B -0.008 -0.001 26.877", "Ga -0.007 4.336 26.885", "Ga 4.328 0.000 26.870", "Ga 4.329 4.335 26.877", "Sb 1.956 -0.001 28.228", "Sb 2.159 4.335 28.397", "Sb 6.701 0.000 28.227", "Sb 6.500 4.335 28.396", "Ga 2.113 2.120 29.851", "Ga 2.113 6.550 29.852", "Ga 6.552 2.121 29.852", "Ga 6.552 6.550 29.850", "Sb -0.004 2.169 31.432", "Sb -0.004 6.499 31.431", "Sb 4.332 2.103 31.320", "Sb 4.333 6.565 31.320", "In -0.006 -0.003 33.176", "In 0.006 4.334 33.189", "In 4.331 -0.002 33.161", "In 4.341 4.334 33.035", "As 2.169 -0.003 34.687", "As 2.213 4.333 34.646", "As 6.494 -0.003 34.688", "As 6.470 4.333 34.645", "In 2.184 2.176 36.197", "In 2.185 6.491 36.196", "In 6.495 2.176 36.196", "In 6.496 6.489 36.197", "As 0.003 2.175 37.708", "As 0.005 6.492 37.708", "As 4.339 2.168 37.734", "As 4.340 6.498 37.734", "In 0.005 -0.002 39.228", "In 0.005 4.334 39.246", "In 4.341 -0.003 39.254", "In 4.342 4.333 39.260", "As 2.166 -0.003 40.768", "As 2.170 4.333 40.776", "As 6.515 -0.003 40.768", "As 6.513 4.332 40.777", "In 2.169 2.163 42.298", "In 2.170 6.503 42.297", "In 6.511 2.162 42.298", "In 6.512 6.503 42.297", "As 0.004 2.164 43.827", "As 0.005 6.502 43.826", "As 4.340 2.162 43.820", "As 4.341 6.502 43.820", "In 0.004 -0.004 45.352", "In 0.004 4.333 45.350", "In 4.341 -0.004 45.347", "In 4.340 4.332 45.344", "As 2.174 -0.002 46.875", "As 2.174 4.334 46.873", "As 6.508 -0.003 46.875", "As 6.507 4.333 46.873", "In 2.173 2.166 48.399", "In 2.173 6.501 48.399", "In 6.508 2.166 48.399", "In 6.508 6.500 48.400", "As 0.005 2.167 49.924", "As 0.005 6.502 49.924", "As 4.341 2.167 49.925", "As 4.341 6.502 49.925", "In 0.004 -0.001 51.449", "In 0.004 4.335 51.450", "In 4.340 -0.002 51.450", "In 4.340 4.334 51.451", "As 2.172 0.000 52.975", "As 2.172 4.336 52.976", "As 6.508 0.000 52.976", "As 6.508 4.336 52.976", "In 2.172 2.168 54.501", "In 2.171 6.504 54.501", "In 6.508 2.168 54.501", "In 6.508 6.504 54.501", "As 0.004 2.168 56.027", "As 0.004 6.504 56.028", "As 4.340 2.169 56.028", "As 4.340 6.505 56.028", "In 0.003 0.000 57.552", "In 0.003 4.336 57.552", "In 4.339 0.001 57.552", "In 4.339 4.338 57.553", "As 2.171 0.002 59.082", "As 2.171 4.339 59.083", "As 6.507 0.002 59.083", "As 6.507 4.338 59.083", "In 2.170 2.170 60.610", "In 2.170 6.507 60.610", "In 6.506 2.170 60.610", "In 6.506 6.506 60.610"]}, "run_times": ["r²SCAN relaxation in our DFT code, 5 runs (160 atoms): 399 to 542 s each on 16 vCPUs (AMD EPYC).", "search of the dopant's sites with the learned potential PET-MAD (160 atoms): 156 s on 16 vCPUs (AMD EPYC).", "r²SCAN single point in our DFT code, 5 runs (160 atoms): 337 to 418 s each on 32 vCPUs (AMD EPYC).", "HSE06 single point in our DFT code, 8 runs (160 atoms): 159 to 508 s each on 60 vCPUs (AMD EPYC, Intel Xeon).", "r²SCAN single point in our DFT code, 8 runs (160 atoms): 89 to 141 s each on 16 vCPUs (AMD EPYC, Intel Xeon).", "r²SCAN relaxation in our DFT code, 3 runs (320 atoms): 240 to 514 s each on 60 vCPUs (Intel Xeon).", "r²SCAN single point in our DFT code, 3 runs (320 atoms): 348 to 479 s each on 60 vCPUs (AMD EPYC, Intel Xeon).", "r²SCAN band edges of a bulk crystal in our DFT code, 4 runs (2 atoms): 5 to 9 s each on 16 vCPUs (AMD EPYC).", "HSE06 band edges of a bulk crystal in our DFT code, 2 runs (2 atoms): 11 to 12 s each on 16 vCPUs (AMD EPYC)."]}